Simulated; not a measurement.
{"formula": "Pr3Ga3Ge2O10S3", "space_group": "P-62c", "property": "the gap in a hybrid whose share of exact exchange follows the crystal's screening", "method": {"name": "a dielectric-dependent hybrid, starting from the crystal as relaxed in r²SCAN", "program": "dft", "run_in": "DD-r²SCANH", "in_general": "DD-r²SCANH is r²SCAN with a share 1/ε∞ of exact exchange at every range. Elements beyond Ni bring spin–orbit coupling, except beside some lanthanides. Zero-point motion, narrowing wide gaps by up to 1 eV, is omitted. Allowing for both, over 39 solids (Riemelmoser et al., 2026, Nat. Commun. 17, 8323) its mean error was 0.1 eV for gaps under 4.5 eV and 0.4 above. HSE06 rivals it only below 2 eV. The DFT code gives the permittivity and the levels, and our own scripts find the band edges among them.", "caveats": ["This hybrid has no fitted number, but its authors chose r²SCAN as its base by agreement with measured band gaps, and this crystal may have been among those compared.", "The starting structure is from Yan et al., Dalton Transactions, 2025, doi:10.1039/d5dt01100k, with one misprinted coordinate corrected.", "Our PAW files hold the 4f electrons of Pr in the core, as those of a trivalent ion, so its 4f moments and levels are left out unless a method treats that shell by name."]}, "notes": ["The DFT code calculated the crystal as relaxed in r²SCAN, with no atom moved, in the dielectric-dependent hybrid DD-r²SCANH, which here is r²SCAN with 23.9% exact exchange at every range.", "The 4f electrons of Pr are held in the core, so this is the gap between the other bands, and any 4f level inside it is missed. The hybrid's stated error wasn't measured on such crystals.", "The DFT code can't include spin–orbit coupling with that core."], "values": {"band_gap_by_DD-r²SCANH_in_eV": 5.54, "excess_of_the_least_direct_gap_over_the_band_gap_by_DD-r²SCANH_in_eV": null, "electronic_permittivity_by_r²SCAN": 4.19}, "structure": {"cell": {"a": 10.102, "c": 7.416}, "sites": [["Pr", "6h", 0.0299, 0.3851, 0.25], ["Ga", "6g", 0.8103, 0, 0], ["Ge", "4f", "1/3", "2/3", 0.008], ["O", "2c", "1/3", "2/3", 0.25], ["O", "6g", 0.177, 0, 0], ["O", "12i", 0.1599, 0.5043, 0.536], ["S", "6h", 0.0183, 0.6925, 0.25]], "relaxed_in": "r²SCAN", "starting_structure": "a measured one, from a paper's table"}, "notes_on_the_results": {"notes": ["That share is the inverse of the electronic permittivity, which by perturbation theory in r²SCAN is 4.19, the mean of the principal values 4.03, 4.03 and 4.50.", "Band gap in DD-r²SCANH, without spin–orbit coupling: 5.54 eV. Whether it is direct is left open, since the calculated cell is nearly 2 copies of a smaller one, whose bands it folds together."]}, "run_times": {"this_calculation": ["r²SCAN DFPT permittivity and Born charges with their ground state (42 atoms, 3×3×3 k-mesh, 6×6×6 k-mesh for the field's response in a reduced basis): 8.1 min on 16 vCPUs (AMD EPYC).", "r²SCAN-based global hybrid single point with band energies (42 atoms, 12 k-points, bands at 4 k-points): 4.9 min on 16 vCPUs (AMD EPYC).", "Together these used 3.5 vCPU-hours."]}}